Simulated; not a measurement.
{"formula": "SbO(PO4)", "space_group": "C2/c", "property": "band gap", "method": {"name": "HSE06, without phonons or spin–orbit coupling, but for the values that name the coupling", "program": "dft"}, "notes": ["The change that spin–orbit coupling makes to the gap is from HSE06 made self-consistent with it."], "caution": "The crystal's structure or ground state is in some doubt; see the notes after the results.", "structure": {"cell": {"a": 6.793, "b": 8.09, "c": 7.059, "beta": 115.98}, "sites": [["Sb", "4a", 0, 0, 0], ["P", "4e", 0, 0.3322, 0.25], ["O", "4e", 0, 0.9097, 0.25], ["O", "8f", 0.0904, 0.2233, 0.1272], ["O", "8f", 0.1837, 0.4424, 0.4034]], "relaxed_in": "r²SCAN", "starting_structure": "a measured one from the Crystallography Open Database"}, "values": {"band_gap_eV": 4.84, "gap_type": "direct", "valence_top_at": "Γ", "conduction_bottom_at": "Γ", "least_direct_gap_eV": 4.84, "band_gap_with_spin_orbit_eV": 4.84, "least_direct_gap_with_spin_orbit_eV": 4.84}, "ground_state": {"method": "r²SCAN", "program": "dft", "energy_above_hull_meV_per_atom": 0, "band_gap_eV": 3.7, "band_gap_with_spin_orbit_eV": 3.7, "magnetic_order": "none"}, "notes_on_the_results": {"notes": ["The remaining notes are on the crystal's structure and ground state.", "Learned potentials relaxed some other structures of this formula and put them higher, and DFT didn't calculate them, so one may still be lower."], "on_the_method": {"known_error": "In our tests on crystals other than halides to which it gave 4 to 6 eV, HSE06 missed 14 measured band gaps by 0.4 eV on average, nearly always too narrow, and 28 edges of absorption by as much, either way."}}, "run_times": {"this_property": ["HSE06 single point with band energies (14 atoms, 45 k-points, bands at 2 k-points): 55 s on 16 vCPUs (AMD EPYC).", "HSE06 single point (14 atoms, 24 k-points): 22 s on 16 vCPUs (AMD EPYC).", "HSE06+SOC single point (14 atoms, 24 k-points): 2.5 min on 16 vCPUs (AMD EPYC).", "Together these used 61 vCPU-minutes."]}}